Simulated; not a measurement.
{"formula": "MgSO4", "space_group": "Pnma", "property": "point defect", "of": {"defect": "O vacancy", "site": ["O", "8d", 0.1249, 0.0674, 0.3367]}, "method": {"name": "r²SCAN supercell at one k-point, searched from several starting structures in PBEsol, corrected for its size, and set against HSE06's band edges", "program": "VASP 6.6.1, with our DFT code for the band edges and the permittivity, and pydefect 0.10.1 for the correction", "known_error": "Seven anion vacancies' levels were 0.6 eV from measured ones on average; formation energies were 0.5 eV off for Schottky and Frenkel pairs, nearly all in halides, and a like calculation of neutral oxygen vacancies was 0.8 eV off."}, "notes": ["The remaining notes are on the crystal's structure and ground state.", "The gap in r²SCAN is typically 20 to 30% too narrow, by our tests."], "caution": "Some of these results are doubtful; see the notes after them.", "values": {"host_band_gap_eV": 7.84, "stable_charges": [2, 0], "further_charges_may_be_stable": true, "transition_levels": [{"charges": "+2/0", "above_valence_band_eV": 1.91, "below_conduction_band_eV": 5.93}], "formation_energy_with_fermi_level_at_valence_band_top_eV": {"+2": -3.04, "+1": -0.95, "0": 0.78}, "formation_energy_with_fermi_level_in_mid_gap_eV": 0.78, "growth_for_these_energies": {"favours_the_defect": "most", "chemical_potentials_from_elements_at_0_K_eV": {"O": -2.25}, "in_equilibrium_with": ["elemental S", "solid MgO from the Materials Project"]}, "opposite_growth": {"chemical_potentials_from_elements_at_0_K_eV": {"O": -1.1}, "in_equilibrium_with": ["O₂ gas at 1000 K and 1 bar"], "adds_to_formation_energy_eV": 1.15}, "capture_of_a_carrier": {"charge_before": 2, "captures": "electron", "zero_phonon_line_eV": 5.76, "relaxation_energy_eV": 4.48, "mean_phonon_energy_meV": 39, "huang_rhys_factor": 114.9, "classical_barrier_to_nonradiative_capture_eV": 0.09, "emission_peak_if_radiative_eV": 1.28, "emission_width_at_300_K_eV": 1.23}}, "structure": {"cell": {"a": 8.611, "b": 6.66, "c": 4.756}, "sites": [["Mg", "4a", 0, 0, 0], ["S", "4c", 0.1788, 0.25, 0.476], ["O", "4c", 0.1244, 0.25, 0.7728], ["O", "4c", 0.3529, 0.25, 0.4613], ["O", "8d", 0.1249, 0.0674, 0.3367]], "relaxed_in": "r²SCAN", "starting_structure": "a measured one from the Crystallography Open Database"}, "ground_state": {"method": "r²SCAN", "program": "our DFT code", "energy_above_hull_meV_per_atom": 5, "magnetic_order": "none"}, "notes_on_the_results": {"notes": ["Charges from +2 to 0 were calculated, in a supercell of 96 atoms whose images lie 10.9 Å apart. There, at one mean-value k-point, away from Γ, VASP relaxed eight defect structures with PBEsol, and then, with r²SCAN, the best at each charge that the defect held. A relaxation stops, often at its first step in the second functional, once it is predicted to gain under 4 meV more in the first or 8 meV in the second, and that gain is counted. One that runs out of steps may have up to 50 meV left. The size correction (after Kumagai and Oba) uses a static permittivity of 6.6 to 9.5 by axis. Of three sites it is on the one that is lowest at a charge of +2, by 0.63 and 1.38 eV in PBEsol. Its other charges were started only there, and on another site its levels may differ.", "Aligned by the mean electrostatic potential, HSE06's valence-band top lies 0.87 eV below r²SCAN's, and its conduction-band bottom 0.37 eV above r²SCAN's, whose gap is 6.59 eV with the supercell's settings. Unless it is said below, a deep level stays put while those edges move, so its depth changes by that edge's shift.", "The level (+2/0) takes more than one electron at once (negative U), and there the charge +1 lies 0.17 eV higher.", "At a charge of +2, its nearest S (at first 1.46 Å away) moves about 0.95 Å outwards. At a charge of 0, its nearest S (at first 1.46 Å away) moves about 0.2 Å inwards.", "At a charge of +2 the defect can capture an electron from the conduction-band bottom, which frees 5.76 eV. The atoms then move, by 7.1 amu^½ Å in mass-weighted distance, and give 4.48 eV to phonons, so the emission peaks at 1.28 eV. Of that relaxation, 0.30 eV is the correction for the cell's size, mostly for the ions' polarisation beyond it. The motion and its forces are only those within the cell. By the forces that set off that motion, the phonons' mean energy is 39 meV, and so the Huang–Rhys factor is 115. That makes the band 0.98 eV wide at half its height in the cold, and 1.23 eV at 300 K. The two states' parabolas cross 0.09 eV up, which is the classical barrier to capture without light. Any error in HSE06's gap passes into these energies. This capture is at the level (+2/+1), 2.08 eV above the valence-band top and 5.76 eV below the conduction-band bottom. That isn't among the levels above, since the state at a charge of +1 misses being stable by 0.17 eV where it comes nearest. In that state, with one unpaired electron and 96% of the atoms' spin on one S and three O, its nearest S (at first 1.46 Å away) moves about 0.05 Å outwards. Stiff modes rule the phonons' mean energy, so the Huang–Rhys factor is a lower bound. The electron is taken from its band's edge, though by this method it first traps itself in this crystal, by 2.07 eV, which would lower the zero-phonon line by as much. In our tests in GaN, this method's emission peaks were 0.15 to 0.9 eV too low.", "No run was made at a negative charge, since the search stops where PBEsol shows no level of the defect's own for more electrons, so such a state isn't ruled out.", "O₂ is taken as no richer than at 1000 K and 1 bar, and all else is at 0 K. With the Fermi level less than 1.52 eV above the valence-band top its energy is below zero, so it would form until it had pushed the Fermi level back.", "HSE06 often makes so wide a gap too narrow, by a few tenths of an eV or, in the widest, by over 2 eV, so levels may lie further from one edge or both than is given, and one just inside the true gap may be missed. The edges' error also passes into the formation energies of charged states, and of those with a shallow or localised carrier.", "The remaining notes are on the crystal's structure and ground state.", "The crystal lies 5 meV per atom above another structure of this formula, a measured one (COD 2300128) in space group Cmcm."]}, "run_times": {"this_property": ["Our DFT code, r²SCAN single point (24 atoms, 36 k-points): 7 s on 4 vCPUs (Intel Xeon).", "Our DFT code, HSE06 single point with band energies (24 atoms, 24 k-points, bands at 2 k-points): 49 s on 16 vCPUs (Intel Xeon).", "Our DFT code, r²SCAN single point with band energies (24 atoms, 90 k-points, bands at 4 k-points): 18 s on 4 vCPUs (Intel Xeon).", "Our DFT code, r²SCAN DFPT Γ-point phonons, permittivity and Born charges with their ground state (24 atoms, 36 k-points, further k-points of its own for the field's response): 1.9 min on 4 vCPUs (Intel Xeon 6975P-C).", "pydefect, finite-size charge corrections, 10 runs: 1 to 4 s each on 4 vCPUs (AMD EPYC), summing to 26 s.", "Its runs, timed or not, include those on the perfect crystal, and any on an element, but not those behind its hull of competing phases."]}}